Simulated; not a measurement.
{"formula": "YbPdSb", "space_group": "F-43m", "property": "Bader charges", "method": {"name": "r²SCAN, with Bader's analysis of the density", "program": "our DFT code", "known_error": "In our tests on over 100 crystals, our DFT code's and VASP's mean charges of an element differed by 0.01 e in the median, and by about 0.3 e at most, in perchlorates, where our DFT code's match a calculation with all the electrons."}, "notes": ["A Bader charge is not an oxidation state: in a salt it's usually smaller, and in an alloy it also counts how the atoms share the space.", "Our own script averages the atoms' charges, and gives any maximum of the density on a bond between two like atoms of a non-metal or metalloid to those atoms.", "Electrons between the atoms, as in an electride, count as an atom's unless the density has a maximum there.", "The values leave out spin–orbit coupling.", "The remaining notes are on the crystal's structure and ground state.", "A real form can lie above another if it is made at high pressure or temperature. DFT can also misrank two forms, as r²SCAN puts rutile above anatase, and hcp Co above bcc.", "r²SCAN binds trivalent Yb too weakly, by about 0.6 eV for each Yb atom beyond its usual error, and divalent YbCl₂ by 0.4, in our tests against measurement. It also puts Yb's filled 4f levels too high, which narrows the gap of a compound of divalent Yb or closes it.", "r²SCAN can give a metal moments that are too large, or that the real one lacks, and can choose the wrong order."], "caution": "The crystal's structure or ground state is in some doubt; see the notes after the results.", "values": {"mean_charges_e": {"Yb": 1.53, "Pd": -0.94, "Sb": -0.6}, "mean_basin_volumes_Å3": {"Yb": 16.2, "Pd": 22.7, "Sb": 32.0}}, "structure": {"cell": {"a": 6.57}, "sites": [["Yb", "4a", 0, 0, 0], ["Pd", "4c", 0.25, 0.25, 0.25], ["Sb", "4b", 0.5, 0.5, 0.5]], "relaxed_in": "r²SCAN", "starting_structure": "a measured one from the Crystallography Open Database"}, "ground_state": {"method": "r²SCAN", "program": "our DFT code", "energy_above_hull_meV_per_atom": 29, "magnetic_order": "ferromagnetic"}, "notes_on_the_results": {"notes": ["The remaining notes are on the crystal's structure and ground state.", "Its volume ends 5% larger than in the measured structure from which it began, which is beyond the usual error.", "The crystal lies 29 meV per atom above another structure of this formula, one from the Materials Project in space group Pnma.", "Spin–orbit coupling takes the ground state's density of states at the Fermi level from 2.14 to 3.67 per eV per atom. So large a change may come from a sharp peak, and is then unreliable.", "Spin–orbit coupling takes the ground state's largest spin moment from 0.47 to 0.30 μB."]}, "run_times": {"this_property": ["Our DFT code, r²SCAN single point with Bader charges (3 atoms, 14×14×14 k-mesh, spin-polarised): 94 s on 4 vCPUs (AMD EPYC)."]}}